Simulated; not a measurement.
{"formula": "BaAg2TiSe3S", "space_group": "P1", "property": "relaxed structure and formation energy", "method": {"name": "r²SCAN+rVV10", "program": "dft", "known_error": "On compounds with a large volume per atom in our tests, it missed measured formation enthalpies by 0.06 eV per atom and volumes by 1.7% on average. Its competing phases and elements may have used any of our builds. Put on one zero, their energies agreed within 0.13 meV per atom in nine of ten, but about one magnetic run in fifty ended in another state."}, "notes": ["A learned potential took the relaxation's first steps, and DFT finished it. No distortion of lower symmetry was looked for, except any that an order of spins or orbitals brings, so the crystal may be unstable against one.", "The hull is built from a list of measured and predicted phases of these elements, in the same method. Most of those were relaxed by a learned potential and then loosely by DFT, which in a few left the potential's cell as it was.", "In our tests the cohesive energies of 22 transition metals missed by 0.4 eV per atom on average, and a compound carries its elements' errors in proportion.", "A label such as Ag1 counts that element's sites, in the structure's order.", "Our list of phases has no other structure of this formula, so none was compared.", "r²SCAN+rVV10 puts Cu's and Ag's filled d levels too high, so such a compound's gap is typically 0.6 to 1.1 eV too narrow, and can close."], "caution": "Some of these results are doubtful; see the notes after them.", "values": {"formation_energy_eV_per_atom": -1.154, "energy_above_hull_meV_per_atom": 47, "cohesive_energy_eV_per_atom": 4.24, "band_gap_eV": 0.73, "gap_is_direct": true, "least_direct_gap_eV": 0.73, "density_g_per_cm3": 5.35, "volume_Å3_per_atom": 26.01, "magnetic_order": "none", "dimensions_of_bonding": 3, "is_polar": true, "nearest_neighbours_Å": {"Ti–S": 2.25, "Ti–Se": 2.4, "Ag–S": 2.47, "Ag–Se": 2.58, "Ba–S": 3.33}, "neighbours": {"Ag1": "1 S at 2.47 Å, 3 Se (1 at 2.60, 1 at 2.83 and 1 at 2.84 Å) and 1 Ag at 2.85 Å [AgSSe₃, with angles of 87 to 163°]", "Ag2": "3 Se (1 at 2.58, 1 at 2.59 and 1 at 2.89 Å), 1 S at 2.67 Å, 1 Ag at 2.85 Å and 1 Ti at 3.11 Å [AgSe₃S, with angles of 90 to 148°]", "Ba": "2 S at 3.33 and 3.47 Å and 6 Se at 3.36 to 3.44 Å [BaS₂Se₆ triangular dodecahedron]", "Ti": "1 S at 2.25 Å, 3 Se (1 at 2.40 and 2 at 2.41 Å) and 1 Ag at 3.11 Å [TiSSe₃ tetrahedron, angles 105 to 114°]", "Se1, Se2 and Se3": "1 Ti at 2.40 to 2.41 Å, 2 Ag at 2.58 to 2.89 Å and 2 Ba at 3.36 to 3.44 Å", "S": "1 Ti at 2.25 Å, 2 Ag at 2.47 and 2.67 Å and 2 Ba at 3.33 and 3.47 Å"}, "shortest_distances_of_other_pairs_Å": {"Ag–Ba": 3.68}, "lowest_mixture_of_other_formulas": [{"formula": "Ba2TiSe2S2", "space_group": "I4/mmm", "share_of_atoms": 0.438, "formation_energy_eV_per_atom": -2.079, "structure_is_by_analogy": true}, {"formula": "Ag2Se", "space_group": "P2_12_12_1", "share_of_atoms": 0.375, "formation_energy_eV_per_atom": -0.125, "structure_is_from": "the Materials Project"}, {"formula": "TiSe2", "space_group": "P-3m1", "share_of_atoms": 0.188, "formation_energy_eV_per_atom": -1.304, "structure_is_from": "the Materials Project"}], "energy_above_that_mixture_meV_per_atom": 47}, "structure": {"cell": {"a": 6.347, "b": 6.48, "c": 6.613, "alpha": 100.71, "beta": 117.88, "gamma": 108.89}, "sites": [["Ag", "1a", 0, 0, 0], ["Ag", "1a", -0.0016, 0.2617, 0.3967], ["Ba", "1a", 0.4506, 0.6721, 0.1869], ["Ti", "1a", 0.5043, 0.1994, 0.7083], ["Se", "1a", 0.0937, 0.8531, 0.358], ["Se", "1a", 0.5107, 0.1739, 0.0706], ["Se", "1a", 0.5063, 0.5663, 0.6892], ["S", "1a", 0.8647, 0.2025, 0.7171]], "relaxed_in": "r²SCAN+rVV10", "before_relaxation": {"source": "a calculated one from the Open Quantum Materials Database", "space_group": "P1", "cell": {"a": 6.544, "b": 6.629, "c": 6.637, "alpha": 100.66, "beta": 118.66, "gamma": 109.39}, "sites": [["Ag", "1a", 0, 0, 0], ["Ag", "1a", 0.0054, 0.3348, 0.3678], ["Ba", "1a", 0.4991, 0.6631, 0.1759], ["Ti", "1a", 0.5167, 0.1669, 0.6797], ["Se", "1a", 0.1229, 0.8125, 0.321], ["Se", "1a", 0.5013, 0.1362, 0.0317], ["Se", "1a", 0.5147, 0.5273, 0.6577], ["S", "1a", 0.8795, 0.184, 0.6993]]}}, "notes_on_the_results": {"notes": ["The crystal's relaxation moved far from the starting structure.", "Through its 3 Se and 1 S, Ag1 shares edges with 4 Ba, and corners with 4 Ag (Ag–Se/S–Ag 62 to 163°) and 4 Ti. Through its 3 Se and 1 S, Ag2 shares a face with 1 Ba, edges with 1 Ba and 1 Ti, and corners with 4 Ag (Ag–Se/S–Ag 62 to 163°), 3 Ba and 2 Ti. Through its 6 Se and 2 S, Ba shares a face with 1 Ag, edges with 5 Ag and 2 Ti, and corners with 3 Ag, 8 Ba and 4 Ti. Through its 3 Se and 1 S, Ti shares edges with 1 Ag and 2 Ba, and corners with 6 Ag and 4 Ba.", "The formation energy is relative to fcc Ag, bcc Ba, ω-Ti (lower in r²SCAN+rVV10 than its usual form), trigonal Se and orthorhombic S₈.", "No moments survive from a start with parallel spins.", "The band gap is direct, at the zone-boundary point k = (−0.5, 0.5, 0.5). The conduction bands are as low at a point near k = (−0.37, 0.5, 0.47), to within 0.01 eV. Here k is in the reciprocal axes of the conventional cell."]}, "run_times": {"relaxation_and_ground_state": ["The learned potential PET-MAD, first guess at the structure, which DFT may not use (8 atoms): 17 s on 4 vCPUs (AMD EPYC).", "r²SCAN+rVV10 single point, 2 runs (8 atoms): 10 s (4×4×4 k-mesh, spin-polarised) and 17 s (6×6×6 k-mesh) on 16 vCPUs (AMD EPYC).", "r²SCAN+rVV10 relaxation (8 atoms, 120 k-points, 10 steps): 38 s on 16 vCPUs (AMD EPYC).", "r²SCAN+rVV10 single point with band energies, 3 runs (8 atoms, 5×5×5 k-mesh): from 13 s (bands at 45 k-points) to 23 s (bands at 322 k-points) on 16 vCPUs (AMD EPYC), summing to 50 s.", "Together these used 32 vCPU-minutes."]}}